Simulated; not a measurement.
{"formula": "Ag2CrO4", "space_group": "Pnma", "property": "relaxed structure and ground state", "method": {"name": "revPBE+D3", "program": "dft", "in_general": "The crystal is relaxed with density functional theory in a plane-wave PAW code, using revPBE+D3, with spin. That is revPBE, a GGA functional, with the D3(BJ) correction for dispersion forces. DFT starts from a learned potential's guess (PET-MAD or PET-OMat) where that lies near the starting structure, and from the starting structure too where the guess goes far. A few collinear magnetic orders are tried wherever a moment survives, and the relaxation keeps the starting symmetry unless such an order lowers it. All this is at 0 K, for perfectly ordered crystals, without zero-point energy, spin–orbit coupling or a Hubbard U."}, "caution": "Some of these results are doubtful; see the notes after them.", "structure": {"cell": {"a": 10.057, "b": 6.933, "c": 5.603}, "sites": [["Ag", "4a", 0, 0, 0], ["Ag", "4c", 0.1372, 0.25, 0.504], ["Cr", "4c", 0.3173, 0.25, 0.0273], ["O", "4c", 0.1518, 0.25, 0.0816], ["O", "4c", 0.3503, 0.25, 0.7377], ["O", "8d", 0.1159, 0.5545, 0.6531]], "relaxed_in": "revPBE+D3", "starting_structure": "a measured one from the Crystallography Open Database", "before_relaxation": {"space_group": "Pnma", "cell": {"a": 10.063, "b": 7.029, "c": 5.54}, "sites": [["Ag", "4a", 0, 0, 0], ["Ag", "4c", 0.134, 0.25, 0.4967], ["Cr", "4c", 0.3161, 0.25, 0.0161], ["O", "4c", 0.1506, 0.25, 0.0677], ["O", "4c", 0.3502, 0.25, 0.7211], ["O", "8d", 0.1155, 0.5647, 0.6417]]}}, "values": {"volume_Å3_per_atom": 13.95, "density_g_per_cm3": 5.64, "formation_energy_eV_per_atom": -0.995, "band_gap_eV": 1.32, "least_direct_gap_eV": 1.38, "magnetic_order": "none"}, "measured": ["Measured at an unlisted temperature: a = 10.063 Å, b = 7.029 Å and c = 5.540 Å (Hackert and Jacobson, Journal of Solid State Chemistry, 1971; COD 1509782). The relaxed volume is 0.3% smaller. In the measured cell, the relaxed fractional coordinates put every atom within 0.10 Å of its measured place."], "notes_on_the_results": {"notes": ["Relaxed Ag₂CrO₄: space group Pnma, 28 atoms in the primitive cell, 13.95 Å³ per atom, 5.64 g/cm³", "Neighbours: Ag1 has 6 O (2 at 2.30, 2 at 2.35 and 2 at 2.65 Å) [AgO₆ octahedron, uneven bonds]. Ag2 has 4 O (2 at 2.28, 1 at 2.37 and 1 at 2.51 Å) [AgO₄, with angles of 84, 112, 118 and 136°]. Cr has 4 O (1 at 1.66, 2 at 1.67 and 1 at 1.69 Å) [CrO₄ tetrahedron]. O1 has 1 Cr at 1.69 Å and 3 Ag (2 at 2.35 and 1 at 2.37 Å). O2 has 1 Cr at 1.66 Å and 3 Ag (1 at 2.51 and 2 at 2.65 Å). O3 has 1 Cr at 1.67 Å and 2 Ag at 2.28 and 2.30 Å. The shortest Ag–Cr distance is 3.22 Å and Ag–Ag 3.47 Å.", "DFT ends in this structure both from the starting structure and from a learned potential's guess.", "Formation energy: −0.995 eV per atom, from fcc Ag (space group Fm-3m), antiferromagnetic bcc Cr (space group Im-3m) and O₂ molecules.", "D3's coefficients for Cr aren't steady in this crystal. As its lengths go from 85% to 102%, their change moves D3's energy by 99 meV per atom, by the program s-dftd3. In our tests of HSE06+D3, crystals in which it moved by over 8 meV per atom typically came out 2% larger in volume than in r²SCAN+rVV10, and others 3% smaller. So this cell and its energy may be false.", "Magnetism: no moments survive from a start with parallel spins.", "Band gap (revPBE+D3): 1.32 eV, indirect, from Γ to a point near k = (0, 0, 0.37). The least direct gap is 1.38 eV, at a point near k = (0, 0, 0.3). Here k is in the reciprocal axes of the conventional cell."], "on_the_method": {"caveats": ["D3's coefficients for Cr aren't steady in this crystal. As its lengths go from 85% to 102%, their change moves D3's energy by 99 meV per atom, by the program s-dftd3. In our tests of HSE06+D3, crystals in which it moved by over 8 meV per atom typically came out 2% larger in volume than in r²SCAN+rVV10, and others 3% smaller. So this cell and its energy may be false.", "D3's coefficients change steeply with this crystal's size, which may have given it a false cell, energy, modulus or magnetic order."]}}, "run_times": {"this_calculation": ["The learned potential PET-OMat, first guess at the structure, which DFT may not use (28 atoms): 11 s on 4 vCPUs (AMD EPYC).", "revPBE+D3 single point, 3 runs (28 atoms): from 34 s (24 k-points, spin-polarised) to 45 s (108 k-points) on 4 vCPUs (Intel Xeon), summing to 1.9 min.", "revPBE+D3 relaxation, 2 runs (28 atoms): 26 s (18 k-points, 6 steps) and 34 s (24 k-points, 7 steps) on 4 vCPUs (Intel Xeon).", "revPBE+D3 single point with band energies (28 atoms, 24 k-points, bands at 53 k-points): 13 s on 16 vCPUs (Intel Xeon).", "revPBE+D3 single point with band energies (28 atoms, 24 k-points, bands at 24 k-points): 36 s on 4 vCPUs (Intel Xeon).", "s-dftd3, D3 dispersion energies at several volumes (28 atoms): 2 s on 4 vCPUs (Intel Xeon).", "Together these used 18 vCPU-minutes."]}}